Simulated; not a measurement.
{"step": "Mo(EtCp)2* + O* → Mo(cyclo[C(CH2CH2)CHCHCHCH])(EtCp)* + OH*", "abbreviations": {"EtCp": "ethylcyclopentadienyl, C7H9"}, "face": "Mo(110)", "about": "Part of a network of reactions for the thermal atomic layer deposition of Mo on itself. The slab was cut from the crystal at rev-vdW-DF2's lattice (a = 3.149 Å), and is 6.7 Å thick, with its lowest 50% of atoms held. In rev-vdW-DF2's tests of this slab with Cl, CO and an adatom, a finer k-mesh than the energies' moved an energy of adsorption by up to 0.03 eV (1.5%), a wider cell (where the site was the same) by 0.02 eV (0.8%), and more held layers by 0.02 eV (0.9%), where the percentages are of those energies' mean size. ", "method": "Plane-wave PAW DFT in our DFT code. rev-vdW-DF2 made the structures and vibrations, from starts that learned potentials proposed, and r²SCAN+rVV10, optB88-vdW and RPBE are single points on those structures. optB88-vdW is close kin to rev-vdW-DF2, so their agreement shows little, and RPBE has no dispersion, so it binds large fragments too weakly. A star marks what is adsorbed. Each fragment is alone in its cell on a clean face, where a film that grows is crowded and rough. Energies are electronic, with no zero-point energy unless they say so. The slab is Mo100, with its lowest 50 atoms held, in a cell of 1.75 nm² by 25 Å, with a dipole correction. Its k-mesh is 2×2 shifted for structures and 3×3 for energies, which are extrapolated from a Gaussian smearing of 0.2 eV. Each energy had a search for lower electronic states. rev-vdW-DF2's also tested for a magnet, and the other methods have spin only where it found one. Wavenumbers are with the slab held still, so by the reduced mass the stretch of a bond to one of its atoms is too low, by up to about half where that atom is much the lighter. Reactants and products are each at their lowest found, and apart, from runs that aren't among those timed here. Atoms count as bonded within 1.22 times the sum of their covalent radii plus 0.1 Å, and hollows of different stacking aren't told apart.", "search": "The learned potential PET-MAD began 18 scans and 40 guesses with the bonds half made, and refined the lowest, which it also tried at 24 other places. Another learned potential climbed from 32 copies of the lowest tops. DFT tried 3 of the lowest paths, and a lower one may exist. Moves between sites and conformers are taken to be faster than the step. One calculator jumped between all these structures, which is the likely cause of any warning on its trajectory's energy.", "known_errors": ["Against 15 barriers of small molecules on Ru, Rh, Ir and NiAl, derived from measurements (three are those of functionals that match molecular beams, one of them RPBE), the mean absolute error was 0.41 eV (46% of the mean size) in rev-vdW-DF2, 0.50 (55%) in r²SCAN+rVV10, 0.35 (39%) in optB88-vdW and 0.16 (18%) in RPBE. On average rev-vdW-DF2 put the 7 from the gas 0.56 eV (77%) too low, the 5 splittings on the surface 0.29 eV (31%) too low and the 3 recombinations 0.28 eV (22%) too high. In rev-vdW-DF2, 29 differences between them of over 0.2 eV (0.87 on average) were 58% off, and 86% had the right sign. So rev-vdW-DF2 missed our pass mark (0.2 eV and 25%, with differences under 50% off and 85% right in sign). RPBE met it. Trends between faces are barely tested. No measured case had a halogen, a precursor or a large ligand, or was on Mo or a silicide.", "In all 26 whole reactions that were checked against tabulated enthalpies (of metal halides, carbonyls and RuO₄), all four methods put the way from the gaseous precursor to the film too far uphill, by a mean 1.6 to 1.9 eV a molecule (47% to 57% of the mean size). Their spread doesn't show this error, and how it's shared among the steps is unknown.", "A random 162 steps were searched again on PET-MAD alone, about three times as hard and from another seed. In rev-vdW-DF2 its top was over 0.1 eV lower (about 14% of a typical barrier) in 24, and that much higher in 11. Only 10 of the lower ones were converged saddles that lead to the products, and those were at most 0.5 eV lower.", "As a test of the program alone, VASP made r²SCAN+rVV10 single points on the same structures for 1099 steps of smaller fragments without spin. Its barriers differed from our DFT code's by a mean 0.004 eV (0.6% of their mean size), and by at most 0.03."], "outcome": "The top is a saddle that was converged on DFT's forces, with a negative curvature along its mode. DFT relaxations from its two sides gave the structures before and after it. Those could stop at 0.05 eV/Å, so either may be a shelf and no true minimum.", "top_above_the_reactants_eV": {"rev-vdW-DF2": 1.53, "r²SCAN+rVV10": 1.53, "optB88-vdW": 1.62, "RPBE": 1.66, "range": "0.13 eV, 8% of their mean size (0.09 eV without RPBE)"}, "reaction_energy_eV": {"rev-vdW-DF2": 0.68, "r²SCAN+rVV10": 0.62, "optB88-vdW": 0.87, "RPBE": 1.21, "range": "0.59 eV, 70% of their mean size (0.25 eV without RPBE)", "signs": "agree"}, "rates": {"about": "By transition-state theory, at kT/h over the highest in free energy of the top and the two sides, with no tunnelling, diffusion or count of equivalent paths. Where two fragments meet, a constant is per site, and is to be multiplied by both coverages. The adsorbate's atoms vibrate harmonically on a rigid slab, with imaginary modes and those under 50 cm⁻¹ raised to that, which understates the entropy of what is loosely bound.", "°C": [200, 300, 400], "forward": {"rev-vdW-DF2_zero_point_change_to_the_top_eV": -0.12, "rev-vdW-DF2_prefactor_over_the_top_at_300_°C_per_s": "1.4e+12", "log10_rate_constant_per_s": {"rev-vdW-DF2": [-2.8, -0.2, 1.7], "r²SCAN+rVV10": [-2.8, -0.2, 1.7], "optB88-vdW": [-3.8, -1.0, 1.0], "RPBE": [-4.2, -1.3, 0.7], "range": [1.4, 1.1, 1.0], "range_without_RPBE": [1.0, 0.8, 0.7]}}, "backward": {"rev-vdW-DF2_zero_point_change_to_the_top_eV": -0.03, "rev-vdW-DF2_prefactor_over_the_top_at_300_°C_per_s": "1.3e+13", "log10_rate_constant_per_s": {"rev-vdW-DF2": [4.4, 5.9, 7.0], "r²SCAN+rVV10": [3.8, 5.4, 6.6], "optB88-vdW": [5.4, 6.8, 7.7], "RPBE": [8.7, 9.4, 10.0], "range": [4.9, 4.0, 3.4], "range_without_RPBE": [1.6, 1.4, 1.1]}}}, "in_rev-vdW-DF2": {"apart": {"Mo(EtCp)2*": "Mo to 4 Mo; C to 1 Mo (×4); H to 1 Mo (×2); C to 2 Mo; C to 3 Mo", "O*": "O to 3 Mo", "Mo(cyclo[C(CH2CH2)CHCHCHCH])(EtCp)*": "Mo to 4 Mo; C to 1 Mo (×4); H to 1 Mo; C to 2 Mo (×7)", "OH*": "O to 3 Mo"}, "along_the_path": {"before": {"eV_against_the_top_on_the_structures_mesh": -1.52, "parting_C18–H21_Å": 1.11, "forming_H21–O34_Å": 2.7, "bonded": "Mo to 4 Mo; C to 1 Mo (×3); C to 2 Mo (×2); C to 3 Mo; O to 3 Mo"}, "top": {"eV_against_the_top_on_the_structures_mesh": 0.0, "parting_C18–H21_Å": 1.59, "forming_H21–O34_Å": 1.1, "bonded": "Mo to 4 Mo; C to 1 Mo (×4); H to 1 Mo; C to 2 Mo (×3); O to 3 Mo"}, "after": {"eV_against_the_top_on_the_structures_mesh": -0.33, "parting_C18–H21_Å": 2.24, "forming_H21–O34_Å": 0.98, "bonded": "Mo to 4 Mo; C to 2 Mo (×2); H to 1 Mo; C to 1 Mo (×3); C to 3 Mo; O to 2 Mo"}}, "at_the_top": {"bonds_to_the_slab_Å": {"Mo1–Mo(s)": [2.57, 2.58, 2.75, 3.0], "C12–Mo(s)": [2.54], "H13–Mo(s)": [2.17], "C18–Mo(s)": [2.36], "C25–Mo(s)": [2.17], "C26–Mo(s)": [2.42, 2.56], "C28–Mo(s)": [2.15], "C30–Mo(s)": [2.37, 2.41], "C32–Mo(s)": [2.38, 2.66], "O34–Mo(s)": [2.12, 2.17, 2.26]}, "own_bonds_Å": {"C2–C6": 1.53, "Mo1–C9": 2.4, "C6–C9": 1.5, "Mo1–C10": 2.37, "C9–C10": 1.42, "Mo1–C12": 2.3, "C10–C12": 1.44, "Mo1–C14": 2.33, "C12–C14": 1.44, "Mo1–C16": 2.36, "C9–C16": 1.44, "C14–C16": 1.42, "C18–C22": 1.54, "C22–C25": 1.5, "C25–C26": 1.46, "Mo1–C28": 2.41, "C26–C28": 1.5, "C28–C30": 1.51, "C25–C32": 1.47, "C30–C32": 1.52}, "bader_charge_e": -2.22, "bader_charges_e": {"Mo1": 0.56, "C2": 0.03, "C6": 0.07, "C9": -0.11, "C10": -0.12, "C12": -0.25, "C14": -0.12, "C16": -0.15, "C18": -0.41, "C22": 0.06, "C25": -0.16, "C26": -0.28, "C28": -0.35, "C30": -0.3, "C32": -0.28, "O34": -1.19}, "work_function_eV": {"clean": 4.84, "with_it": 3.83}, "d_band_centre_of_the_bonded_atoms_when_clean_eV": -0.2, "largest_move_of_a_slab_atom_Å": 0.2, "wavenumbers_cm-1": "540i 40 60 80 85 106 111 124 141 159 186 200 217 235 247 250 257 272 299 311 321 324 354 393 403 418 423 479 496 536 570 576 612 616 661 680 736 758 762 766 790 804 809 828 844 867 873 881 898 925 938 939 961 965 968 990 1016 1019 1031 1045 1059 1067 1085 1119 1135 1179 1182 1196 1197 1230 1241 1285 1292 1320 1323 1336 1344 1361 1371 1422 1425 1442 1455 1459 1590 2641 2740 2779 2837 2871 2873 2911 2918 2932 2935 2937 2991 2999 3018 3115 3126 3149", "structure_Å": "Mo1 0.00 0.00 2.00; C2 1.95 2.61 4.48; H3 2.24 2.49 3.42; H4 2.86 2.75 5.08; H5 1.36 3.54 4.55; C6 1.15 1.40 4.97; H7 1.80 0.51 5.03; H8 0.81 1.59 6.01; C9 -0.06 1.08 4.14; C10 -0.68 1.93 3.19; H11 -0.37 2.94 2.93; C12 -1.82 1.25 2.63; H13 -2.66 1.77 2.09; C14 -1.94 -0.02 3.30; H15 -2.73 -0.75 3.15; C16 -0.84 -0.12 4.20; H17 -0.63 -0.98 4.84; C18 6.36 0.68 2.39; H19 7.05 1.13 3.14; H20 5.55 1.45 2.33; H21 7.74 0.21 1.77; C22 5.80 -0.65 2.93; H23 6.57 -1.45 2.86; H24 5.56 -0.56 4.01; C25 4.57 -1.13 2.21; C26 3.40 -0.28 2.00; H27 3.42 0.78 2.34; C28 2.15 -1.07 2.26; H29 1.64 -0.89 3.24; C30 2.58 -2.50 2.03; H31 2.05 -3.26 2.62; C32 4.10 -2.50 2.00; H33 4.66 -3.34 2.45; O34 8.66 -0.26 1.39; Mo(s) 1.63 -1.28 0.19; Mo(s) 0.79 1.44 0.01; Mo(s) -1.08 -1.29 0.04; Mo(s) -1.90 1.34 0.10; Mo(s) 6.18 1.37 0.14; Mo(s) 4.46 -1.21 0.04; Mo(s) 3.44 1.35 0.03; Mo(s) 2.61 -3.77 0.03; Mo(s) 5.34 -3.78 0.03; Mo(s) 7.15 -1.23 0.00; Mo(s) 9.90 -1.29 0.02; Mo(s) 8.95 1.38 0.00"}}, "notes": ["Whatever has over nine atoms other than H is in a wider cell than the rest. Each energy is taken against its own cell's clean slab."], "doubts": ["Some of these results are doubtful; see the notes after them."], "notes_on_the_results": {"doubts": ["Mo(EtCp)2* has a ring that lies on the slab, and holds its Mo by only one carbon, so it's well on the way to splitting.", "Mo(cyclo[C(CH2CH2)CHCHCHCH])(EtCp)* has a ring that lies on the slab, and holds its Mo by only one carbon, so it's well on the way to splitting."]}, "run_times": ["a search for a fragment's poses with the learned potential PET-MAD (133 atoms): 3,957 s on 16 vCPUs (Intel Xeon).", "a search for a step's saddles with the learned potential PET-MAD (134 atoms): 1,929 s on 16 vCPUs (Intel Xeon).", "rev-vdW-DF2 search for a saddle and its ends in our DFT code, with the learned potential PET-MAD choosing the steps, 2 runs (134 atoms): 1,281 to 2,219 s each on 16 vCPUs (AMD EPYC).", "rev-vdW-DF2 relaxation of a slab in our DFT code (100 atoms): 112 s on 16 vCPUs (AMD EPYC).", "rev-vdW-DF2 single point on a slab in our DFT code, with a search for lower electronic states, 3 runs (100 to 134 atoms): 64 to 732 s each on 16 vCPUs (AMD EPYC).", "r²SCAN+rVV10 single point on a slab in our DFT code, with a search for lower electronic states, 2 runs (100 to 134 atoms): 253 to 416 s each on 16 vCPUs (AMD EPYC).", "optB88-vdW single point on a slab in our DFT code, with a search for lower electronic states, 2 runs (100 to 134 atoms): 78 to 439 s each on 16 vCPUs (AMD EPYC, Intel Xeon).", "RPBE single point on a slab in our DFT code, with a search for lower electronic states, 2 runs (100 to 134 atoms): 63 to 127 s each on 16 vCPUs (AMD EPYC, Intel Xeon).", "searches for saddles and their ends with a learned potential, and not DFT (134 atoms): 21 s on one shared H100.", "rev-vdW-DF2 force constants of an adsorbate by finite differences in our DFT code, 6 runs (134 atoms): 1,479 to 2,307 s each on 16 vCPUs (AMD EPYC)."]}